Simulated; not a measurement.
{"formula": "CsYCoCl6", "space_group": "C2", "property": "electric field gradients and quadrupole couplings", "method": {"name": "r²SCAN+U+rVV10 (U = 2.3 eV on Co)", "program": "dft", "known_error": "In our tests on 74 crystals, none a known magnet or with a U, 83 quadrupole couplings lay typically 10% from the measured ones, but small ones can be far off, and in four salts with nearly degenerate d orbitals Fe's Mössbauer splittings were mostly 1.6 to 3 times too large."}, "notes": ["The gradients are for atoms at rest. Vzz is the tensor's principal value of largest size. A coupling is the size of eQVzz/h, for the isotope's tabulated quadrupole moment Q (Stone, IAEA, INDC(NDS)-0833, 2021). A site's number counts its element's sites in the structure's order.", "The gradients are those of the magnetic state, whose order, uneven filling of the orbitals or slight distortion can give a site a gradient or an asymmetry that the structure's symmetry forbids. Where it makes a site's atoms differ, the largest is given. An NQR line leaves out the hyperfine field of that order, which would split it.", "The remaining notes are on the crystal's structure and ground state.", "The crystal's structure is within 0.1 Å of space group P312.", "In our tests on five chlorides and bromides, the gap in r²SCAN with a U was up to 1.5 eV too narrow.", "r²SCAN+U+rVV10 can choose the wrong magnetic order, or give one to a crystal that really has none.", "With a U, an order of the d orbitals can distort a crystal far more than it really does."], "caution": "Some of these results are doubtful; see the notes after them.", "structure": {"cell": {"a": 6.581, "b": 11.46, "c": 7.728, "beta": 90.01}, "sites": [["Cs", "2a", 0, 0, 0], ["Y", "2b", 0, 0.6661, 0.5], ["Co", "2b", 0, 0.3335, 0.5], ["Cl", "4c", 0.1253, 0.4902, 0.3084], ["Cl", "4c", 0.1679, 0.1889, 0.3123], ["Cl", "4c", 0.1978, 0.8207, 0.3117]], "relaxed_in": "r²SCAN+U+rVV10 (U = 2.3 eV on Co)", "starting_structure": "a calculated one from the Alexandria database"}, "values": {"sites": {"Cs": {"Vzz_1e21_V_per_m2": -6.56, "asymmetry": 0.01, "isotope": "133Cs", "quadrupole_coupling_size_MHz": 0.544, "highest_NQR_line_MHz": 0.117}, "Y": {"Vzz_1e21_V_per_m2": 1.36, "asymmetry": 0.35}, "Co": {"Vzz_1e21_V_per_m2": 8.03, "asymmetry": 0.22, "isotope": "59Co", "quadrupole_coupling_size_MHz": 81.6, "highest_NQR_line_MHz": 17.4}, "Cl1": {"Vzz_1e21_V_per_m2": -5.54, "asymmetry": 0.92, "Vzz_axis": "at 88° to its shortest bond (to Co)", "isotope": "35Cl", "quadrupole_coupling_size_MHz": 10.9, "highest_NQR_line_MHz": 6.2}, "Cl2": {"Vzz_1e21_V_per_m2": -5.33, "asymmetry": 0.91, "Vzz_axis": "at 88° to its shortest bond (to Co)", "isotope": "35Cl", "quadrupole_coupling_size_MHz": 10.5, "highest_NQR_line_MHz": 5.95}, "Cl3": {"Vzz_1e21_V_per_m2": -5.41, "asymmetry": 0.93, "Vzz_axis": "at 87° to its shortest bond (to Co)", "isotope": "35Cl", "quadrupole_coupling_size_MHz": 10.7, "highest_NQR_line_MHz": 6.07}}}, "ground_state": {"method": "r²SCAN+U+rVV10", "program": "dft", "energy_above_hull_meV_per_atom": 53, "magnetic_order": "ferromagnetic", "kind_of_order_is_decided_in_this_method": false}, "notes_on_the_results": {"notes": ["By Löwdin's projections, Cl1's p orbital along the axis of Vzz holds 1.90 electrons, and the two across it 1.81 each on average; Cl2's p orbital along the axis of Vzz holds 1.90 electrons, and the two across it 1.81 each on average; Cl3's p orbital along the axis of Vzz holds 1.90 electrons, and the two across it 1.81 each on average. These counts move charge from anions to cations, so they compare only between sites with like neighbours, and to about 0.03 electron. In our tests an imbalance of under 0.2 electron followed the gradient poorly.", "Where the asymmetry is near 1, Vzz's sign and axis say little.", "The remaining notes are on the crystal's structure and ground state.", "The crystal's relaxation began in space group P312 with 9 atoms in the primitive cell, and didn't keep that symmetry.", "The magnetic order is undecided, since the lowest states are too close to rank with confidence.", "The electrons with a U may settle in several states, and this is the lowest that a search found in this cell."]}, "run_times": {"this_property": ["r²SCAN+U+rVV10 single point with electric field gradients (9 atoms, 180 k-points, spin-polarised): 43 s on 16 vCPUs (Intel Xeon).", "r²SCAN+U+rVV10 single point (9 atoms, 180 k-points, spin-polarised): 65 s on 16 vCPUs (Intel Xeon).", "Together these used 29 vCPU-minutes."]}}